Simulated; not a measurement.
{"material": "amorphous Zn₃₀Sn₂₈In₂₄Ga₁₈ oxide", "nominal_atomic_percent": {"Ga": 7.23, "In": 9.64, "O": 59.84, "Sn": 11.24, "Zn": 12.05}, "how_its_cells_were_made": "The learned potential PET-MAD-S 1.6 cooled 6 melts of about 99 atoms (starting temperature 3400 to 3900 K) at 75 to 86 K/ps, with its pressure corrected to DFT's, to 45% of their starting temperature, and then to 300 K in a few ps. VASP, in r²SCAN+rVV10 without spin, then relaxed each glass's atoms and volume at 0 K. Springs kept the hot anions from pairing. So fast a quench leaves more disorder than a real glass has, and the composition may really crystallise or unmix.", "cell": "Number 5 of 6. One cell's values scatter about the glass's.", "atoms_in_the_cell": {"Ga": 8, "In": 10, "O": 61, "Sn": 11, "Zn": 12}, "structure": {"method": "A learned potential's quench, last relaxed in r²SCAN+rVV10 by our DFT code.", "cubic_cell_side_angstrom": 10.694, "positions_angstrom": {"Ga": [[0.08, 3.41, 10.68], [8.22, 3.65, 2.02], [2.97, 2.06, 8.91], [10.13, 9.05, 1.27], [1.71, 1.08, 0.94], [3.0, 3.37, 5.87], [3.44, 10.58, 6.57], [5.91, 4.85, 6.33]], "In": [[5.02, 9.15, 4.33], [2.36, 8.81, 2.45], [5.69, 8.32, 7.92], [3.47, 6.83, 5.78], [0.33, 10.59, 9.19], [2.73, 7.6, 9.61], [5.21, 2.36, 1.06], [8.11, 1.02, 10.55], [0.64, 0.08, 5.31], [3.3, 1.2, 3.51]], "O": [[10.4, 0.78, 7.33], [4.38, 8.78, 9.54], [0.75, 5.17, 10.46], [10.13, 4.77, 4.4], [4.2, 4.8, 5.36], [0.48, 7.95, 2.39], [4.57, 2.57, 9.81], [5.6, 5.82, 3.2], [9.79, 10.08, 4.14], [10.59, 2.24, 4.96], [10.02, 3.42, 1.79], [8.0, 0.77, 5.68], [1.41, 4.3, 6.39], [8.98, 10.17, 9.29], [8.88, 10.41, 1.52], [6.77, 10.3, 3.69], [10.2, 6.49, 7.74], [4.3, 0.75, 7.97], [2.15, 0.67, 9.79], [6.33, 4.29, 8.14], [1.77, 2.99, 0.74], [7.4, 5.04, 5.26], [9.71, 8.91, 6.66], [9.34, 3.63, 7.08], [2.94, 7.03, 1.08], [3.53, 0.87, 1.44], [3.28, 5.46, 9.7], [0.85, 1.39, 2.66], [7.25, 2.83, 0.75], [5.23, 2.34, 3.22], [4.27, 8.85, 6.35], [6.02, 2.78, 6.04], [4.49, 9.07, 1.93], [6.7, 7.97, 4.9], [9.11, 7.38, 4.22], [8.09, 2.45, 3.53], [8.16, 5.48, 2.13], [1.23, 7.08, 5.26], [8.74, 5.05, 10.06], [2.64, 3.11, 4.01], [1.74, 9.72, 6.8], [2.38, 6.81, 7.61], [10.05, 1.81, 10.19], [1.3, 3.07, 8.75], [7.25, 7.47, 9.16], [7.42, 1.87, 8.65], [2.24, 1.55, 6.22], [7.21, 9.48, 7.11], [4.13, 4.23, 1.59], [1.41, 5.17, 2.69], [3.7, 7.57, 3.8], [5.73, 6.08, 0.22], [1.05, 9.94, 0.92], [2.31, 10.15, 4.05], [3.72, 3.36, 7.6], [5.15, 6.39, 7.22], [6.92, 7.8, 1.88], [4.62, 0.46, 5.06], [9.41, 7.66, 0.28], [6.2, 0.32, 0.54], [0.85, 8.46, 9.14]], "Sn": [[0.75, 7.96, 7.09], [2.45, 4.95, 0.86], [0.68, 3.33, 3.35], [0.15, 6.52, 3.67], [0.41, 2.58, 6.98], [8.24, 9.34, 5.24], [5.57, 2.35, 8.01], [4.9, 7.05, 1.8], [7.69, 6.58, 0.28], [6.47, 1.45, 4.56], [7.41, 6.44, 3.77]], "Zn": [[8.61, 8.5, 8.31], [10.24, 6.43, 9.67], [4.47, 4.23, 3.48], [8.37, 0.52, 7.57], [5.15, 5.44, 9.16], [4.49, 10.17, 0.18], [8.64, 3.37, 5.21], [9.53, 0.93, 2.98], [2.16, 4.85, 8.23], [6.98, 9.75, 1.82], [10.24, 5.28, 6.33], [8.19, 3.86, 8.69]]}}, "density": {"method": "The volume that VASP's r²SCAN+rVV10 gave after the learned potential's quench.", "known_error": "It was 4% from the measured density (root mean square) in 45 oxide glasses and dense films.", "g_per_cm3": 6.48}, "thermal_conductivity": {"method": "Calculated by the harmonic theory of Allen and Feldman, in r²SCAN+rVV10 without spin, by our plane-wave PAW DFT code. That relaxed the cell's atoms again at its volume, to 0.003 eV/Å, and found its force constants by perturbation theory, at 500 eV and Γ. They were interpolated to 4×4×4 wavevectors, with the long-ranged forces of the Born charges. A mode's diffusivity sums its couplings to the others by the heat flux, and we gave that sum's delta function a Gaussian's standard deviation of 1 meV, which is four spacings of the lower half of the modes. The modes have Bose–Einstein statistics, and the structure is frozen at every temperature. Anharmonicity, the long free paths of sound waves, any electrons' heat and a film's interfaces are left out.", "known_error": "It usually reads low, and it failed its check on films. For about 55 bulk oxide glasses at room temperature, it gave a median 0.8 of the measured value, and 0.65 to 1.1 for eight in ten. About a quarter of those were measured as diffusivities, which we multiplied by our own heat capacities. For 19 oxide and nitride films the median was 0.8 too, but that range was 0.5 to 1.6, and it predicted the changes between one laboratory's films no better than assuming none. In–Zn and In–Ga–Zn oxides read 0.45 to 0.75, and no oxide of Hf or Zr could be checked. Other temperatures are nearly unchecked, and the cold values can be much lower still, as Si₃N₄'s was at 100 K.", "cautions": ["Some of these results are doubtful; see the notes after them."], "at_300_k_w_per_m_k": 0.87, "along_x_y_and_z_at_300_k_w_per_m_k": [0.887, 0.87, 0.854], "by_temperature_w_per_m_k": {"100 K": 0.469, "150 K": 0.628, "200 K": 0.739, "250 K": 0.817, "300 K": 0.87, "400 K": 0.936, "500 K": 0.971, "600 K": 0.992}, "notes_on_the_results": {"cautions": ["In this cell, the Bragg reflections are near or over our limit for a glass, so there may be some crystalline order."]}}, "dielectric_response": {"method": "Perturbation theory in r²SCAN+rVV10 by our DFT code, on a shifted 2×2×2 mesh, with the ions' part from the harmonic modes at Γ. One soft mode can dominate that part in a cell.", "known_error": "These weren't themselves checked against measurements. In 356 oxide cells both constants were a median 2% above those of a method in VASP, whose static constant erred by about 25% against measured oxides. That one was 1.6 to 1.8 times too high for five of nine films with much La or Zr, and only 0.4 to 0.6 of the four highest measured constants, those of Nb₂O₅, SrTa₂O₆, LaLuO₃ and a bismuth borate.", "electronic_dielectric_constant": 4.32, "static_dielectric_constant": 16.0, "mean_born_charges_e": {"Ga": 3.08, "In": 3.32, "O": -2.11, "Sn": 4.04, "Zn": 2.23}}, "run_times": ["r²SCAN+rVV10 relaxation, perturbation theory with a field and Allen–Feldman sums in our DFT code (102 atoms): 668 s on 16 vCPUs (AMD EPYC)."]}